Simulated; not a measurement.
{"formula": "MgAgSb", "space_group": "I-4c2", "property": "relaxed structure and formation energy", "method": {"name": "r²SCAN", "program": "dft", "known_error": "On compounds other than oxides and halides in our tests, it missed measured formation enthalpies by 0.06 eV per atom and volumes by 1.6% on average. Its competing phases and elements may have used one too. Put on one zero, their energies agreed within 0.13 meV per atom in nine of ten, but about one magnetic run in fifty ended in another state."}, "notes": ["The values with spin–orbit coupling rest on a further run, with no atom moved. All the others leave it out.", "The hull is built from a list of measured and predicted phases of these elements, in the same method. Most of those were relaxed by a learned potential and then loosely by DFT, which in a few left the potential's cell as it was.", "In our tests the cohesive energies of 22 transition metals missed by 0.4 eV per atom on average, and a compound carries its elements' errors in proportion.", "A label such as Ag1 counts that element's sites, in the structure's order.", "The formation energy is relative to hcp Mg, fcc Ag and rhombohedral Sb."], "caution": "Some of these results are doubtful; see the notes after them.", "structure": {"cell": {"a": 9.221, "c": 12.653}, "sites": [["Mg", "16i", 0.0276, 0.2809, 0.1133], ["Ag", "4a", 0, 0, 0.25], ["Ag", "4b", 0, 0, 0], ["Ag", "8e", 0.2801, 0.2801, 0.25], ["Sb", "16i", 0.0267, 0.2661, 0.3832]], "relaxed_in": "r²SCAN", "before_relaxation": {"source": "a measured one from the Crystallography Open Database", "space_group": "I-4c2", "cell": {"a": 9.176, "c": 12.696}, "sites": [["Mg", "16i", 0.036, 0.296, 0.096], ["Ag", "4a", 0, 0, 0.25], ["Ag", "4b", 0, 0, 0], ["Ag", "8e", 0.2756, 0.2756, 0.25], ["Sb", "16i", 0.0251, 0.2637, 0.3797]]}}, "values": {"formation_energy_eV_per_atom": -0.264, "energy_above_hull_meV_per_atom": 23, "cohesive_energy_eV_per_atom": 2.64, "band_gap_eV": 0.24, "gap_is_direct": false, "least_direct_gap_eV": 0.65, "density_g_per_cm3": 6.27, "volume_Å3_per_atom": 22.41, "magnetic_order": "none", "formation_energy_with_spin_orbit_eV_per_atom": -0.264, "band_gap_with_spin_orbit_eV": 0.23, "least_direct_gap_with_spin_orbit_eV": 0.54, "dimensions_of_bonding": 3, "is_polar": false, "nearest_neighbours_Å": {"Ag–Sb": 2.86, "Ag–Ag": 2.87, "Mg–Ag": 2.9}, "neighbours": {"Mg": "4 Ag at 2.90 to 3.12 Å and 5 Sb at 2.96 to 3.42 Å [1 more Sb at 3.92 Å]", "Ag1": "4 Ag (2 at 2.87 and 2 at 3.16 Å), 4 Sb at 2.99 Å and 4 Mg at 3.12 Å [cuboctahedron]", "Ag2": "4 Sb at 2.87 Å, 4 Mg at 2.97 Å and 2 Ag at 3.16 Å", "Ag3": "4 Sb (2 at 2.86 and 2 at 2.88 Å), 1 Ag at 2.87 Å and 4 Mg (2 at 2.90 and 2 at 2.92 Å)", "Sb": "4 Ag at 2.86 to 2.99 Å and 5 Mg at 2.96 to 3.42 Å [1 more Mg at 3.92 Å]"}, "shortest_distances_of_other_pairs_Å": {"Mg–Mg": 3.8}, "lowest_mixture_of_other_formulas": [{"formula": "Mg3Sb2", "space_group": "Ia-3", "share_of_atoms": 0.556, "formation_energy_eV_per_atom": -0.517, "structure_is_from": "the Materials Project"}, {"formula": "Ag", "share_of_atoms": 0.333}, {"formula": "Sb", "share_of_atoms": 0.111}], "energy_above_that_mixture_meV_per_atom": 23}, "measured": ["Measured at an unlisted temperature: a = 9.176 Å and c = 12.696 Å (Physical Review B 85, 144120, 2012; COD 1543081). The relaxed volume is 0.6% larger. In the measured cell, the relaxed fractional coordinates put every atom within 0.28 Å of its measured place. One Mg atom's nearest Mg in the measured crystal lies at 3.27 Å, and in the relaxed one those two lie 3.80 Å apart. One Ag atom's 4 nearest Mg in the measured crystal lie at a mean of 3.36 Å, and in the relaxed one the same atoms lie at a mean of 3.12 Å. Either the calculation or the measurement may be at fault, since published coordinates are often much less sure than the cell.", "The measured linear thermal expansion is 21 × 10⁻⁶/K, from 300 to 573 K, by x-ray diffraction (quoted by Sun et al., 2023). Expansion usually quickens as a crystal warms, so a value that takes in higher temperatures tends to lie above the one at 300 K.", "The measured linear thermal expansion is 33 × 10⁻⁶/K, along c, from 300 to 573 K, by x-ray diffraction, on a powder (Kirkham et al., Physical Review B, 2012). Expansion usually quickens as a crystal warms, so a value that takes in higher temperatures tends to lie above the one at 300 K.", "The measured linear thermal expansion is (15 ± 2) × 10⁻⁶/K, in the basal plane, from 300 to 573 K, by x-ray diffraction, on a powder (Kirkham et al., Physical Review B, 2012). Expansion usually quickens as a crystal warms, so a value that takes in higher temperatures tends to lie above the one at 300 K.", "Measured: band gap 0.16 eV (estimate from experiment).", "Measured: volume 22.27 Å³/atom (diffraction)."], "notes_on_the_results": {"notes": ["DFT reaches this structure both by itself and after a learned potential has taken the relaxation's first steps. No distortion of lower symmetry was looked for, except any that an order of spins or orbitals brings, so the crystal may be unstable against one.", "With a gap as narrow as this crystal's, r²SCAN can put the wrong valley lowest, as it does in Ge.", "The Mg₃Sb₂ in the mixture lies 21 meV per atom below its usual form, which is in space group P-3m1 (COD 1539534).", "Another structure of this formula, one from the Materials Project in space group F-43m, lies 3 meV per atom below the crystal, which counts as a tie, and its volume is about 2% larger.", "The relaxed crystal is itself among the listed phases, one from the Materials Project, and the Materials Project or the COD lists a sample in its space group.", "No moments survive from a start with parallel spins.", "The band gap is indirect, from a point near k = (0.27, 0.27, 0.56) to a point near k = (0, 0, 0.24). The least direct gap lies at a point near k = (0, 0, 0.28). Here k is in the reciprocal axes of the conventional cell.", "In r²SCAN, a gap as narrow as this crystal's is often half the real one, or less."]}, "run_times": {"relaxation_and_ground_state": ["r²SCAN single point, 6 runs (24 atoms): from 19 s (3×3×3 k-mesh) to 98 s (16 k-points, spin-polarised) on 4 vCPUs, summing to 4.8 min.", "r²SCAN relaxation, 2 runs (24 atoms): 49 s (16 k-points, 6 steps) and 94 s (75 k-points, 5 steps) on 4 vCPUs (Intel Xeon).", "r²SCAN single point with band energies (24 atoms, 75 k-points, bands at 38 k-points): 43 s on 16 vCPUs (Intel Xeon).", "r²SCAN single point with band energies, 3 runs (24 atoms, 75 k-points): from 57 s (bands at 11 k-points) to 4.1 min (bands at 17 k-points) on 4 vCPUs, summing to 6.5 min.", "r²SCAN+SOC single point with band energies (24 atoms, 3×3×3 k-mesh, bands at 12 k-points): 2.4 min on 4 vCPUs (Intel Xeon 6975P-C).", "Together these used 76 vCPU-minutes."]}}